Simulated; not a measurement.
{"step": "Ge–H → bare Ge + H on a nearby anion", "site": "a dangling bond on Ge, backed by two Si and one Ge", "place": "0.9 Å into the Si₀.₂₅Ge₀.₇₅ from interface 1, relaxed Si₀.₂₅Ge₀.₇₅(001) under SiO₂", "stack": "SiO₂ on relaxed Si₀.₂₅Ge₀.₇₅(001)", "series": ["the step X–H → bare X + H on a nearby anion (X is the site's own atom), at the dangling bonds in a stack of SiO₂ on relaxed Si₀.₂₅Ge₀.₇₅(001)"], "model": "The clean cell has 212 atoms and is 11.2 × 11.2 Å in the plane. It repeats 18 Å of Si₀.₂₅Ge₀.₇₅ and 12 Å of amorphous SiO₂, with no vacuum. In the plane the Si₀.₂₅Ge₀.₇₅ has r²SCAN's lattice constant (a = 5.611 Å). The alloy is ordered, but its atoms that bond to the film's anions are all Si, and those that bear H are Ge. Its band edges are those of a 16-atom cell of another order, which in r²SCAN lay within 0.06 eV (about 10% of the gap) of the mean of six random 64-atom ones. The film is one small, fully bonded network of about 2.2 g/cm³, which stands in for the glass. The channel's atoms with one, two and three bonds to O number 5, 2 and 1 at interface 1, and 4, 3 and 2 at interface 2. The cell has the bonds of a model of SiO₂ on relaxed Si₀.₅Ge₀.₅(001). That is one of 48 networks that were annealed by switching bonds under a model of springs, with four H atoms on chosen sorts of site. The learned potential PET-MAD relaxed the lowest, and r²SCAN chose among eight for a low energy, a clean gap, a small field in the channel and a usual density. The cell was aged until 47 anneals and pushes with PET-MAD proposed nothing that r²SCAN put 0.01 eV lower. r²SCAN then relaxed its atoms and its period. A real interface has many local structures, and this is only one. The alloy's order has two planes of pure Ge and two of half Ge in turn, which a trend with depth will follow.", "method": "Plane-wave PAW DFT in our DFT code, with waves that fade out about a cutoff of 510 eV and end at 561, the one k-point (¼, ¼, ¼) and 0.01 eV of Gaussian smearing. A model of springs sketched routes for this step, with its possible partners and the sides from which they meet. A learned potential followed those, and proposed 4 routes. The meta-GGA r²SCAN took a single point at each one's top, and relaxed the ends of each, with all atoms free in a fixed lattice. It ran a climbing-image nudged elastic band of five inner images on 1 of them. The screened hybrid HSE06 then relaxed that route's ends and band again. The values in the double range-separated hybrid HISS are single points on HSE06's structures. The values in the GGA RPBE are single points on r²SCAN's structures. The periodic images of each stage's fitted dipole are removed by this study's own model of layered dielectrics. Every functional's start, top and end were solved with a search for lower electronic states. This is one step at one site of one model, and another mechanism can be lower. The energies have no vibrations, tunnelling or temperature.", "known_errors": "Against 10 measured activation energies of H₂'s reaction with dangling bonds and of the H's loss, with zero-point terms, HSE06 was 0.35 eV off on average (16% of their size). That missed our marks, but beat predicting no change between like cases. The others' mean misses were: HISS 0.36 eV (17%), r²SCAN 0.39 eV (18%). At the Si and Ge of a channel, its barriers counted from H₂ in the gas were on average 0.33 eV too low (21%), and its energies to free an H atom 0.48 eV too high (18%). Some of the measured barriers count from H₂ dissolved in the oxide, which could move that first error by 0.1 eV (6%) either way. Those are all in Si, SiGe, SiC or SiO₂, and no other material's, passivant's or step's energy was checked. In 162 cases drawn at random, a wider search from another seed found a top over 0.1 eV lower in r²SCAN for 11, by up to 1.05 eV (65% of its barrier). In 124 cases, VASP's r²SCAN barrier on the same structures differed by 0.01 eV on average (0.9%).", "conventions": "The reaction energy is the end's less the start's. Each is this route's own local minimum, with the reactants or the products side by side, and their lowest form can lie well under it. Atoms keep their numbers in the clean stack, but for added ones and the site's own H, which follow those, and z runs across the layers. Each near atom is given in one periodic image, so a bond may cross the cell's edge. An IAO charge is an atom's charge in our DFT code's intrinsic atomic orbitals.", "bonds_in_HSE06": {"broken": ["Ge102–H213"], "formed": ["O212–H213"]}, "barrier_eV": {"HSE06": 2.11, "HISS": 2.39, "r²SCAN": 2.08, "RPBE": 1.84}, "reverse_barrier_eV": {"HSE06": 0.22, "HISS": 0.28, "r²SCAN": 0.15, "RPBE": 0.15}, "reaction_energy_eV": {"HSE06": 1.89, "HISS": 2.11, "r²SCAN": 1.94, "RPBE": 1.68}, "agreement_of_the_functionals": {"spread_of_the_barrier": "0.55 eV, or 26% of HSE06's barrier", "all_give_the_reaction_energy_one_sign": true}, "paths": {"HSE06": {"distance_along_it_angstrom": [0.0, 0.5, 1.08, 1.6, 2.16, 2.51, 2.84], "uncorrected_energy_eV": [0.0, 0.06, 0.4, 1.07, 2.11, 1.92, 1.89], "lengths_angstrom": {"Ge102–H213": [1.54, 1.54, 1.54, 1.57, 1.93, 2.25, 2.37], "O212–H213": [3.39, 3.03, 2.46, 1.93, 1.24, 1.02, 1.0]}}, "r²SCAN": {"distance_along_it_angstrom": [0.0, 0.54, 1.11, 1.66, 2.17, 2.44, 2.77], "uncorrected_energy_eV": [0.0, 0.08, 0.43, 1.2, 2.08, 1.97, 1.94], "lengths_angstrom": {"Ge102–H213": [1.54, 1.54, 1.54, 1.59, 1.95, 2.22, 2.35], "O212–H213": [3.38, 2.98, 2.43, 1.86, 1.23, 1.03, 1.01]}}}, "hydrogen's_vibrations_in_r²SCAN": {"moving_atoms_with_all_others_held": ["H213"], "harmonic_modes_per_cm": {"start": [579, 633, 2049], "top": ["1144i", 883, 1204], "end": [626, 1201, 2752]}, "zero_point_energy_to_add_eV": {"barrier": {"H": -0.073, "D": -0.051}, "reverse_barrier": {"H": -0.154, "D": -0.109}, "reaction_energy": {"H": 0.082, "D": 0.058}}}, "rates": {"about": "Estimates as (kT/h) exp(−barrier/kT), with any zero-point term above, and with no entropy or tunnelling. They are for atoms that already lie as at that end, so the supply of a reactant isn't in them. A barrier under 0.15 eV has none, nor has a path with no top between its ends, or an end that is held or that lies over a dip. The isotope ratio is from the harmonic partition functions of the modes above. An error of 0.1 eV is a factor of 18 at 125 °C, and of 6 at 400 °C.", "forward at 125 °C": {"log10_per_second": {"HSE06": -12.9, "HISS": -16.4, "r²SCAN": -12.5, "RPBE": -9.4}, "spread_in_decades": 7.0, "rate_over_that_with_D_for_every_moving_H": 2.1}, "forward at 400 °C": {"log10_per_second": {"HSE06": -2.1, "HISS": -4.2, "r²SCAN": -1.9, "RPBE": -0.1}, "spread_in_decades": 4.1, "rate_over_that_with_D_for_every_moving_H": 1.7}}, "electrons_in_HSE06": {"gap of Si₀.₂₅Ge₀.₇₅, eV": 0.83, "start": {"iao_charges": {"H213": -0.05, "Ge102": -0.05, "O212": -0.9}}, "top": {"iao_charges": {"H213": 0.25, "Ge102": -0.34, "O212": -0.78}}, "end": {"iao_charges": {"H213": 0.38, "Ge102": -0.41, "O212": -0.74}, "localised orbitals over the valence edge of Si₀.₂₅Ge₀.₇₅": [{"eV": -0.76, "spin": "both", "filling": 1.0, "largest_shares": {"Ge102": 0.22, "Si94": 0.06, "H213": 0.04, "Ge85": 0.03}}]}}, "ends_in_HSE06": {"start": [{"atom": "H213", "bonds_angstrom": {"Ge102": 1.537}}, {"atom": "Ge102", "bonds_angstrom": {"H213": 1.537, "Si105": 2.397, "Si94": 2.416, "Ge91": 2.491}, "bond_angles_degrees": [104.9, 105.4, 105.8, 108.0, 115.1, 116.9]}, {"atom": "O212", "bonds_angstrom": {"Si141": 1.618, "Si101": 1.66}, "bond_angles_degrees": [154.2]}], "end": [{"atom": "H213", "bonds_angstrom": {"O212": 0.999}}, {"atom": "Ge102", "bonds_angstrom": {"Si105": 2.432, "Si94": 2.455, "Ge91": 2.534}, "bond_angles_degrees": [96.6, 97.3, 106.9]}, {"atom": "O212", "bonds_angstrom": {"H213": 0.999, "Si141": 1.713, "Si101": 1.925}, "bond_angles_degrees": [104.1, 112.5, 143.3]}]}, "near_atoms_in_HSE06_angstrom": {"start": {"H213": [1.46, 1.06, -0.19], "O212": [-1.06, -1.18, 0.15], "Ge102": [0.44, 2.1, -0.67], "Si101": [-2.25, -0.54, -0.81], "Si141": [-0.46, -2.23, 1.23], "Si94": [-1.04, 0.92, -2.16], "O178": [0.5, -1.48, 2.32], "O154": [0.43, -3.36, 0.48], "Ge89": [1.84, -1.97, -2.21], "Si105": [-0.58, 3.39, 1.07], "Ge86": [0.37, -0.5, -3.52], "O151": [-1.76, -2.95, 1.88], "O150": [-1.32, 2.72, 2.35], "O179": [-3.27, 1.08, 1.77], "O195": [3.61, -1.28, 0.62], "Si128": [-3.92, 0.57, 0.38], "Si104": [0.84, -3.8, -1.05], "Si97": [3.8, -1.23, -1.03], "O158": [2.66, 3.13, 1.5], "Ge91": [1.77, 3.72, -2.02], "O143": [-1.71, 4.17, 0.22], "O155": [4.04, 0.95, 1.7], "Ge93": [-3.71, -1.95, -2.16], "O209": [0.48, 4.49, 1.64], "Si133": [4.15, 2.53, 1.61]}, "top, those over 0.1 Å from the start": {"H213": [0.0, 0.0, 0.0], "O212": [-0.82, -0.92, 0.15], "Ge102": [0.44, 1.81, -0.5], "Si94": [-1.07, 1.01, -2.21], "O151": [-1.8, -2.78, 1.7], "Ge91": [1.72, 3.54, -1.91]}, "end, those over 0.1 Å from the start": {"H213": [-0.2, -0.32, 0.06], "O212": [-0.9, -1.02, 0.19], "Ge102": [0.63, 1.84, -0.48], "Si101": [-2.34, -0.46, -0.95], "Si94": [-0.99, 1.04, -2.14], "O151": [-1.81, -2.85, 1.74], "Ge91": [1.7, 3.61, -1.94]}}, "other_routes_in_r²SCAN": ["Its end relaxed to the start's bonds, or most of the way."], "run_times": ["r²SCAN relaxation in our DFT code (212 atoms): 55 s on 16 vCPUs (AMD EPYC).", "r²SCAN single point with a search for lower states in our DFT code, 4 runs (212 atoms): 140 to 219 s each on 16 vCPUs (AMD EPYC, Intel Xeon 6975P-C).", "sketches of the reaction's routes from a model of springs: 5 s on 2 vCPUs (Intel Xeon).", "searches for saddles and their ends with a learned potential, and not DFT (212 atoms): 17 s on one shared H100.", "r²SCAN single point in our DFT code, 4 runs (212 atoms): 51 to 125 s each on 16 vCPUs (AMD EPYC, Intel Xeon).", "r²SCAN relaxation of a reaction's end in our DFT code, 8 runs (212 atoms): 69 to 260 s each on 16 vCPUs (AMD EPYC, Intel Xeon).", "r²SCAN elastic band in our DFT code (212 atoms): 759 s on 16 vCPUs (Intel Xeon 6975P-C).", "HSE06 relaxation in our DFT code (212 atoms): 328 s on 16 vCPUs (AMD EPYC).", "HSE06 single point with a search for lower states in our DFT code (212 atoms): 38 s on one H200.", "HSE06 relaxation of a reaction's end in our DFT code, 2 runs (212 atoms): 342 to 399 s each on 16 vCPUs (AMD EPYC, Intel Xeon 6975P-C).", "HSE06 elastic band in our DFT code (212 atoms): 2,368 s on 32 vCPUs (AMD EPYC 9755).", "HSE06 single point with a search for lower states in our DFT code, 3 runs (212 atoms): 630 to 908 s each on 32 vCPUs (AMD EPYC).", "HISS single point with a search for lower states in our DFT code, 3 runs (212 atoms): 768 to 1,163 s each on 32 vCPUs (AMD EPYC, Intel Xeon).", "HISS single point with a search for lower states in our DFT code (212 atoms): 64 s on one H100.", "RPBE single point with a search for lower states in our DFT code, 4 runs (212 atoms): 79 to 147 s each on 16 vCPUs (AMD EPYC).", "r²SCAN displacements of hydrogen in our DFT code, 3 runs (212 atoms): 257 to 326 s each on 16 vCPUs (Intel Xeon 6975P-C)."]}